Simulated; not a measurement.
{"series": "Monolayers of α-In₂Se₃'s type, with Se–Ga–S–X–Se from the bottom", "what_changes": "the element X", "about": "These values are gathered from the members' own records, and the series may have further members that aren't given here. A pair of members is compared in the methods that have both. The methods disagree on it if two put it in opposite orders, each by more than any stated margin, and it's otherwise too close to tell if one is within that margin. Signs are counted likewise. A percentage is null where the mean size is within the margin. Agreement between methods doesn't show that they're right.", "quantities": [{"quantity": "the size of the polarisation, in pC/m", "methods_and_checks": ["Plane-wave PAW DFT in VASP, for free-standing layers with static nuclei, each in its method's own structure. Any values in HSE06 or the RPA are instead single points on the r²SCAN+rVV10 structures. Each layer's type of structure is assumed, and it may never have been made in that form. The cell is hexagonal, with 5 atoms. In the polar form the planes are stacked as AbBcA from the bottom, so that the lower metal is fourfold and the upper one sixfold, and reversal swaps those. The polar shift is the middle anion's height over the metals' mean. A metal counts as sixfold if its second distance to that anion is under 1.38 times its first, unless both metals' are over 1.3 times and they have slid over 0.3 of the lattice constant from the stacking AbCaB. The barrier is the top of the path over the polar form, with that form's lattice held. Polarisations, energies and gaps weren't checked against measurements. r²SCAN+rVV10's polar displacements are 21% off those measured in bulk crystals."], "members": [{"member": "GaInSSe₂ (Se–Ga–S–In–Se from the bottom)", "note": "Its two polarities differ, and r²SCAN+rVV10's barrier back is 1 meV. In PBEsol and LDA its energies are single points with 18×18 k-points, which is finer than in most cases. Its own record lists a doubt.", "r²SCAN+rVV10": 13.71, "r²SCAN": 13.38, "PBEsol": 12.45, "LDA": 12.84, "HSE06": 14.01}, {"member": "Ga₂SSe₂ (Se–Ga–S–Ga–Se from the bottom)", "note": "In r²SCAN another form lies lower. In r²SCAN its path has a deeper well, and so a climb that is greater than the barrier.", "r²SCAN+rVV10": 12.34, "r²SCAN": 12.07, "PBEsol": 11.48, "LDA": 11.85, "HSE06": 12.77}], "agreement": {"margin": 0.1, "all methods": {"on_each_member's_sign": {"agree": 2, "disagree": 0}, "on_each_pair's_order": {"agree": 1, "disagree": 0}}, "r²SCAN against r²SCAN+rVV10": {"on_each_member's_sign": {"agree": 2, "disagree": 0}, "on_each_pair's_order": {"agree": 1, "disagree": 0}, "mean_difference": -0.3, "mean_absolute_difference_as_percent_of_the_mean_size": 2.3, "mean_absolute_difference_in_changes_between_members_as_percent_of_their_mean_size": 4.4}, "PBEsol against r²SCAN+rVV10": {"on_each_member's_sign": {"agree": 2, "disagree": 0}, "on_each_pair's_order": {"agree": 1, "disagree": 0}, "mean_difference": -1.06, "mean_absolute_difference_as_percent_of_the_mean_size": 8.1, "mean_absolute_difference_in_changes_between_members_as_percent_of_their_mean_size": 29.2}, "LDA against r²SCAN+rVV10": {"on_each_member's_sign": {"agree": 2, "disagree": 0}, "on_each_pair's_order": {"agree": 1, "disagree": 0}, "mean_difference": -0.68, "mean_absolute_difference_as_percent_of_the_mean_size": 5.2, "mean_absolute_difference_in_changes_between_members_as_percent_of_their_mean_size": 27.7}, "HSE06 against r²SCAN+rVV10": {"on_each_member's_sign": {"agree": 2, "disagree": 0}, "on_each_pair's_order": {"agree": 1, "disagree": 0}, "mean_difference": 0.365, "mean_absolute_difference_as_percent_of_the_mean_size": 2.8, "mean_absolute_difference_in_changes_between_members_as_percent_of_their_mean_size": 9.5}}}, {"quantity": "the barrier to uniform reversal with the lattice held, in meV per cell", "methods_and_checks": ["Plane-wave PAW DFT in VASP, for free-standing layers with static nuclei, each in its method's own structure. Any values in HSE06 or the RPA are instead single points on the r²SCAN+rVV10 structures. Each layer's type of structure is assumed, and it may never have been made in that form. The cell is hexagonal, with 5 atoms. In the polar form the planes are stacked as AbBcA from the bottom, so that the lower metal is fourfold and the upper one sixfold, and reversal swaps those. The polar shift is the middle anion's height over the metals' mean. A metal counts as sixfold if its second distance to that anion is under 1.38 times its first, unless both metals' are over 1.3 times and they have slid over 0.3 of the lattice constant from the stacking AbCaB. The barrier is the top of the path over the polar form, with that form's lattice held. Polarisations, energies and gaps weren't checked against measurements. r²SCAN+rVV10's polar displacements are 21% off those measured in bulk crystals."], "members": [{"member": "GaInSSe₂ (Se–Ga–S–In–Se from the bottom)", "note": "Its two polarities differ, and r²SCAN+rVV10's barrier back is 1 meV. In PBEsol and LDA its energies are single points with 18×18 k-points, which is finer than in most cases. Its own record lists a doubt.", "r²SCAN+rVV10": 599.46, "r²SCAN": 606.25, "PBEsol": 491.44, "LDA": 499.85, "HSE06": 552.59}, {"member": "Ga₂SSe₂ (Se–Ga–S–Ga–Se from the bottom)", "note": "In r²SCAN another form lies lower. In r²SCAN its path has a deeper well, and so a climb that is greater than the barrier.", "r²SCAN+rVV10": 20.96, "r²SCAN": 8.78, "PBEsol": 71.47, "LDA": 88.5, "HSE06": 6.2}], "agreement": {"margin": 0.5, "all methods": {"on_each_member's_sign": {"agree": 2, "disagree": 0}, "on_each_pair's_order": {"agree": 1, "disagree": 0}}, "r²SCAN against r²SCAN+rVV10": {"on_each_member's_sign": {"agree": 2, "disagree": 0}, "on_each_pair's_order": {"agree": 1, "disagree": 0}, "mean_difference": -2.7, "mean_absolute_difference_as_percent_of_the_mean_size": 3.1, "mean_absolute_difference_in_changes_between_members_as_percent_of_their_mean_size": 3.3}, "PBEsol against r²SCAN+rVV10": {"on_each_member's_sign": {"agree": 2, "disagree": 0}, "on_each_pair's_order": {"agree": 1, "disagree": 0}, "mean_difference": -28.8, "mean_absolute_difference_as_percent_of_the_mean_size": 25.6, "mean_absolute_difference_in_changes_between_members_as_percent_of_their_mean_size": 27.4}, "LDA against r²SCAN+rVV10": {"on_each_member's_sign": {"agree": 2, "disagree": 0}, "on_each_pair's_order": {"agree": 1, "disagree": 0}, "mean_difference": -16.0, "mean_absolute_difference_as_percent_of_the_mean_size": 26.9, "mean_absolute_difference_in_changes_between_members_as_percent_of_their_mean_size": 28.9}, "HSE06 against r²SCAN+rVV10": {"on_each_member's_sign": {"agree": 2, "disagree": 0}, "on_each_pair's_order": {"agree": 1, "disagree": 0}, "mean_difference": -30.8, "mean_absolute_difference_as_percent_of_the_mean_size": 9.9, "mean_absolute_difference_in_changes_between_members_as_percent_of_their_mean_size": 5.6}}}, {"quantity": "the energy with sixfold metals and the middle anion centred (AbCaB) over the polar form's, on that form's lattice, in meV per cell", "methods_and_checks": ["Plane-wave PAW DFT in VASP, for free-standing layers with static nuclei, each in its method's own structure. Any values in HSE06 or the RPA are instead single points on the r²SCAN+rVV10 structures. Each layer's type of structure is assumed, and it may never have been made in that form. The cell is hexagonal, with 5 atoms. In the polar form the planes are stacked as AbBcA from the bottom, so that the lower metal is fourfold and the upper one sixfold, and reversal swaps those. The polar shift is the middle anion's height over the metals' mean. A metal counts as sixfold if its second distance to that anion is under 1.38 times its first, unless both metals' are over 1.3 times and they have slid over 0.3 of the lattice constant from the stacking AbCaB. The barrier is the top of the path over the polar form, with that form's lattice held. Polarisations, energies and gaps weren't checked against measurements. r²SCAN+rVV10's polar displacements are 21% off those measured in bulk crystals."], "members": [{"member": "GaInSSe₂ (Se–Ga–S–In–Se from the bottom)", "note": "Its two polarities differ, and r²SCAN+rVV10's barrier back is 1 meV. In PBEsol and LDA its energies are single points with 18×18 k-points, which is finer than in most cases. Its own record lists a doubt.", "r²SCAN+rVV10": 712.54, "r²SCAN": 777.64, "PBEsol": 598.83, "LDA": 576.24, "HSE06": 783.17}, {"member": "Ga₂SSe₂ (Se–Ga–S–Ga–Se from the bottom)", "note": "In r²SCAN another form lies lower. In r²SCAN its path has a deeper well, and so a climb that is greater than the barrier.", "r²SCAN+rVV10": 609.25, "r²SCAN": 667.04, "PBEsol": 505.4, "LDA": 486.14, "HSE06": 668.74}], "agreement": {"margin": 0.5, "all methods": {"on_each_member's_sign": {"agree": 2, "disagree": 0}, "on_each_pair's_order": {"agree": 1, "disagree": 0}}, "r²SCAN against r²SCAN+rVV10": {"on_each_member's_sign": {"agree": 2, "disagree": 0}, "on_each_pair's_order": {"agree": 1, "disagree": 0}, "mean_difference": 61.4, "mean_absolute_difference_as_percent_of_the_mean_size": 9.3, "mean_absolute_difference_in_changes_between_members_as_percent_of_their_mean_size": 7.1}, "PBEsol against r²SCAN+rVV10": {"on_each_member's_sign": {"agree": 2, "disagree": 0}, "on_each_pair's_order": {"agree": 1, "disagree": 0}, "mean_difference": -109.0, "mean_absolute_difference_as_percent_of_the_mean_size": 16.5, "mean_absolute_difference_in_changes_between_members_as_percent_of_their_mean_size": 9.5}, "LDA against r²SCAN+rVV10": {"on_each_member's_sign": {"agree": 2, "disagree": 0}, "on_each_pair's_order": {"agree": 1, "disagree": 0}, "mean_difference": -130.0, "mean_absolute_difference_as_percent_of_the_mean_size": 19.6, "mean_absolute_difference_in_changes_between_members_as_percent_of_their_mean_size": 12.8}, "HSE06 against r²SCAN+rVV10": {"on_each_member's_sign": {"agree": 2, "disagree": 0}, "on_each_pair's_order": {"agree": 1, "disagree": 0}, "mean_difference": 65.1, "mean_absolute_difference_as_percent_of_the_mean_size": 9.8, "mean_absolute_difference_in_changes_between_members_as_percent_of_their_mean_size": 10.8}}}, {"quantity": "the polar shift, in Å", "methods_and_checks": ["Plane-wave PAW DFT in VASP, for free-standing layers with static nuclei, each in its method's own structure. Any values in HSE06 or the RPA are instead single points on the r²SCAN+rVV10 structures. Each layer's type of structure is assumed, and it may never have been made in that form. The cell is hexagonal, with 5 atoms. In the polar form the planes are stacked as AbBcA from the bottom, so that the lower metal is fourfold and the upper one sixfold, and reversal swaps those. The polar shift is the middle anion's height over the metals' mean. A metal counts as sixfold if its second distance to that anion is under 1.38 times its first, unless both metals' are over 1.3 times and they have slid over 0.3 of the lattice constant from the stacking AbCaB. The barrier is the top of the path over the polar form, with that form's lattice held. Polarisations, energies and gaps weren't checked against measurements. r²SCAN+rVV10's polar displacements are 21% off those measured in bulk crystals."], "members": [{"member": "GaInSSe₂ (Se–Ga–S–In–Se from the bottom)", "note": "Its two polarities differ, and r²SCAN+rVV10's barrier back is 1 meV. In PBEsol and LDA its energies are single points with 18×18 k-points, which is finer than in most cases. Its own record lists a doubt.", "r²SCAN+rVV10": 0.286, "r²SCAN": 0.286, "PBEsol": 0.301, "LDA": 0.3}, {"member": "Ga₂SSe₂ (Se–Ga–S–Ga–Se from the bottom)", "note": "In r²SCAN another form lies lower. In r²SCAN its path has a deeper well, and so a climb that is greater than the barrier.", "r²SCAN+rVV10": 0.342, "r²SCAN": 0.342, "PBEsol": 0.357, "LDA": 0.357}], "agreement": {"margin": 0.01, "all methods": {"on_each_member's_sign": {"agree": 2, "disagree": 0}, "on_each_pair's_order": {"agree": 1, "disagree": 0}}, "r²SCAN against r²SCAN+rVV10": {"on_each_member's_sign": {"agree": 2, "disagree": 0}, "on_each_pair's_order": {"agree": 1, "disagree": 0}, "mean_difference": 0.0, "mean_absolute_difference_as_percent_of_the_mean_size": 0.0, "mean_absolute_difference_in_changes_between_members_as_percent_of_their_mean_size": 0.0}, "PBEsol against r²SCAN+rVV10": {"on_each_member's_sign": {"agree": 2, "disagree": 0}, "on_each_pair's_order": {"agree": 1, "disagree": 0}, "mean_difference": 0.015, "mean_absolute_difference_as_percent_of_the_mean_size": 4.8, "mean_absolute_difference_in_changes_between_members_as_percent_of_their_mean_size": 0.0}, "LDA against r²SCAN+rVV10": {"on_each_member's_sign": {"agree": 2, "disagree": 0}, "on_each_pair's_order": {"agree": 1, "disagree": 0}, "mean_difference": 0.0145, "mean_absolute_difference_as_percent_of_the_mean_size": 4.6, "mean_absolute_difference_in_changes_between_members_as_percent_of_their_mean_size": 1.8}}}, {"quantity": "the gap, in eV", "methods_and_checks": ["Plane-wave PAW DFT in VASP, for free-standing layers with static nuclei, each in its method's own structure. Any values in HSE06 or the RPA are instead single points on the r²SCAN+rVV10 structures. Each layer's type of structure is assumed, and it may never have been made in that form. The cell is hexagonal, with 5 atoms. In the polar form the planes are stacked as AbBcA from the bottom, so that the lower metal is fourfold and the upper one sixfold, and reversal swaps those. The polar shift is the middle anion's height over the metals' mean. A metal counts as sixfold if its second distance to that anion is under 1.38 times its first, unless both metals' are over 1.3 times and they have slid over 0.3 of the lattice constant from the stacking AbCaB. The barrier is the top of the path over the polar form, with that form's lattice held. Polarisations, energies and gaps weren't checked against measurements. r²SCAN+rVV10's polar displacements are 21% off those measured in bulk crystals."], "members": [{"member": "GaInSSe₂ (Se–Ga–S–In–Se from the bottom)", "note": "Its two polarities differ, and r²SCAN+rVV10's barrier back is 1 meV. In PBEsol and LDA its energies are single points with 18×18 k-points, which is finer than in most cases. Its own record lists a doubt.", "r²SCAN+rVV10": 0.874, "r²SCAN": 0.883, "PBEsol": 0.483, "PBEsol with spin–orbit coupling": 0.353, "LDA": 0.428, "HSE06": 1.28}, {"member": "Ga₂SSe₂ (Se–Ga–S–Ga–Se from the bottom)", "note": "In r²SCAN another form lies lower. In r²SCAN its path has a deeper well, and so a climb that is greater than the barrier.", "r²SCAN+rVV10": 1.772, "r²SCAN": 1.824, "PBEsol": 1.388, "PBEsol with spin–orbit coupling": 1.249, "LDA": 1.313, "HSE06": 2.244}], "agreement": {"margin": 0.02, "all methods": {"on_each_member's_sign": {"agree": 2, "disagree": 0}, "on_each_pair's_order": {"agree": 1, "disagree": 0}}, "r²SCAN against r²SCAN+rVV10": {"on_each_member's_sign": {"agree": 2, "disagree": 0}, "on_each_pair's_order": {"agree": 1, "disagree": 0}, "mean_difference": 0.0305, "mean_absolute_difference_as_percent_of_the_mean_size": 2.3, "mean_absolute_difference_in_changes_between_members_as_percent_of_their_mean_size": 4.8}, "PBEsol against r²SCAN+rVV10": {"on_each_member's_sign": {"agree": 2, "disagree": 0}, "on_each_pair's_order": {"agree": 1, "disagree": 0}, "mean_difference": -0.388, "mean_absolute_difference_as_percent_of_the_mean_size": 29.3, "mean_absolute_difference_in_changes_between_members_as_percent_of_their_mean_size": 0.8}, "PBEsol with spin–orbit coupling against r²SCAN+rVV10": {"on_each_member's_sign": {"agree": 2, "disagree": 0}, "on_each_pair's_order": {"agree": 1, "disagree": 0}, "mean_difference": -0.522, "mean_absolute_difference_as_percent_of_the_mean_size": 39.5, "mean_absolute_difference_in_changes_between_members_as_percent_of_their_mean_size": 0.2}, "LDA against r²SCAN+rVV10": {"on_each_member's_sign": {"agree": 2, "disagree": 0}, "on_each_pair's_order": {"agree": 1, "disagree": 0}, "mean_difference": -0.453, "mean_absolute_difference_as_percent_of_the_mean_size": 34.2, "mean_absolute_difference_in_changes_between_members_as_percent_of_their_mean_size": 1.4}, "HSE06 against r²SCAN+rVV10": {"on_each_member's_sign": {"agree": 2, "disagree": 0}, "on_each_pair's_order": {"agree": 1, "disagree": 0}, "mean_difference": 0.439, "mean_absolute_difference_as_percent_of_the_mean_size": 33.2, "mean_absolute_difference_in_changes_between_members_as_percent_of_their_mean_size": 7.3}}}]}